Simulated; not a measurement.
{"formula": "RbAg2SbS4", "space_group": "P3_221", "property": "an insulator's quasiparticle gap, as photoemission measures it", "method": {"name": "G₀W₀, starting from the crystal as relaxed in r²SCAN+rVV10", "program": "dft", "settings": {"start": "HSE06"}, "as_run": ["G₀W₀ from HSE06, by the DFT code, on the structure that r²SCAN+rVV10 relaxed in the DFT code, with the screening's full dependence on frequency and without spin–orbit coupling or phonons."], "by_quantity": ["band gap, least direct gap: G₀W₀ from HSE06"], "in_general": "One step of many-body perturbation theory corrects a starting functional's band edges for screened exchange and correlation. Excitons, phonons and spin–orbit coupling, which usually lower absorption edges, are left out. Started from r²SCAN it averaged 0.1 eV above 24 simple solids' measured gaps, and started from HSE06 0.3, scattering by 0.2. Those tests extrapolated the basis, where this calculation takes the DFT code's correction for it, and their errors needn't hold where compact d or f levels form a band edge. The DFT code calculates the quasiparticle levels. Our own scripts extrapolate them in k-points, apply the DFT code's correction for the incomplete basis, interpolate the corrections onto the crystal's denser bands, and for heavy atoms may estimate spin–orbit coupling from its effect in r²SCAN."}, "notes": ["G₀W₀ from HSE06, by the DFT code, on the structure that r²SCAN+rVV10 relaxed in the DFT code, with the screening's full dependence on frequency and without spin–orbit coupling or phonons."], "caution": "Some of these results are doubtful; see the notes after them.", "structure": {"cell": {"a": 6.617, "c": 16.616}, "sites": [["Rb", "3a", 0.4462, 0, "2/3"], ["Ag", "6c", 0.0952, 0.3912, 0.5719], ["Sb", "3b", 0.2795, 0, "1/6"], ["S", "6c", 0.0189, 0.4969, 0.948], ["S", "6c", 0.0948, 0.7605, 0.5071]], "relaxed_in": "r²SCAN+rVV10", "starting_structure": "a measured one from the Crystallography Open Database"}, "values": {"band_gap_by_G₀W₀_from_HSE06_in_eV": 2.38, "least_direct_gap_by_G₀W₀_from_HSE06_in_eV": 2.51, "excess_of_the_least_direct_gap_over_the_band_gap_by_G₀W₀_from_HSE06_in_eV": 0.13}, "notes_on_the_results": {"notes": ["Band gap by G₀W₀: 2.38 eV, indirect, from A to Γ. At their nearest, the two edges' k-points lie 0.19 Å⁻¹ apart. The least direct gap is 2.51 eV, at a point near k = (0, 0, 0.09). Here k is in the reciprocal axes of the conventional cell.", "In HSE06, G₀W₀'s two edge states lie 1.73 eV apart. With bare exact exchange in place of HSE06's exchange and correlation they would lie 8.0 eV apart, so screening takes back 5.6 eV. The quasiparticles' weights Z are 0.78 at the top and 0.80 at the bottom.", "Convergence: 9 k-points, with the screening and the empty bands cut off at 100 eV, give an unconverged 2.13 eV between the final edge states. Extrapolating the mesh, from 4 and 9 points, changes that by +0.01 eV. The DFT code's own correction for the incomplete basis, taken from two further runs on that finer mesh, one without it and one with it and with the program's own choice of bands and screening cutoff, changes those states' separation by +0.24 eV. An edge lies between the mesh's points, where the correction is interpolated. The numerical error is about ±0.25 eV, mostly from the basis. That error's share from the basis isn't measured for this crystal, but is taken as 40% of the correction, and at least 0.25 eV.", "The compact d levels of Ag converge very slowly with the basis in GW, so where they form a band edge, the gap rests on the DFT code's correction for that basis, and may be off by a few tenths of an eV. Spin–orbit coupling changes r²SCAN's gap by under 0.02 eV."], "on_the_method": {"caveats": ["The compact d levels of Ag converge very slowly with the basis in GW, so where they form a band edge, the gap rests on the DFT code's correction for that basis, and may be off by a few tenths of an eV.", "An edge lies between the mesh's points, where the correction is interpolated. The numerical error is about ±0.25 eV, mostly from the basis. That error's share from the basis isn't measured for this crystal, but is taken as 40% of the correction, and at least 0.25 eV."], "uncertainty_of_the_calculation": {"band gap": "0.25 eV"}}}, "run_times": {"this_calculation": ["G₀W₀@HSE06 quasiparticle energies with their ground state, 2 runs (24 atoms, 1,560 bands, 100 eV screening cutoff): 68 s (4 k-points) and 3.4 min (9 k-points) on 16 vCPUs (Intel Xeon).", "G₀W₀@HSE06 quasiparticle energies without the basis correction, with their ground state (24 atoms, 9 k-points, 1,560 bands, 100 eV screening cutoff): 4.1 min on 16 vCPUs (Intel Xeon).", "G₀W₀@HSE06 quasiparticle energies with the basis correction, with their ground state (24 atoms, 9 k-points, 885 bands, 101 eV screening cutoff): 3.7 min on 16 vCPUs (Intel Xeon).", "r²SCAN+rVV10 single point with band energies (24 atoms, 36 k-points, bands at 2 k-points): 33 s on 4 vCPUs (AMD EPYC).", "r²SCAN single point, 2 runs (24 atoms): 26 s (36 k-points) and 47 s (72 k-points) on 4 vCPUs (AMD EPYC).", "r²SCAN single point with band energies, 2 runs (24 atoms, 36 k-points): 20 s (bands at 18 k-points) and 55 s (bands at 33 k-points) on 16 vCPUs.", "r²SCAN single point with band energies, 3 runs (24 atoms, 36 k-points, bands at 6 k-points): 30 to 36 s each on 4 vCPUs (AMD EPYC), summing to 1.7 min.", "r²SCAN+SOC single point with band energies (24 atoms, 36 k-points, with a search for the band edges over many further k-points): 79 s on 16 vCPUs (Intel Xeon).", "Together these used 4.2 vCPU-hours."]}}